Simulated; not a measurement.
{"formula": "Co8RhS8", "space_group": "Fm-3m", "property": "dilute substitutional solute", "of": {"solute": "Al"}, "method": {"name": "r²SCAN supercell, relaxed in a fixed cell and corrected for its strain", "program": "dft", "known_error": "In pure non-magnetic metals, plain r²SCAN missed 22 measured heats of solution by 0.13 eV on average and up to 0.5, 32 changes of volume by 0.6 Å³ and up to 3.8, with transition metals' the worst, and 18 bindings with a vacancy by 0.07 eV and up to 0.2, and all three heats at saturation were 0.3 to 0.7 eV too high; no compound was checked; no magnet was checked in this functional."}, "notes": ["One atom of Al took the place of one of Co or Rh or S in an antiferromagnetic supercell of 68 atoms that repeats every 9.8 Å, and the atoms were relaxed in the fixed cell. Each of five unlike sites was calculated.", "An element's sites are numbered in the order in which the structure lists them.", "The remaining notes are on the crystal's structure and ground state.", "r²SCAN puts the magnetic metals Cr, Fe and Co too low in energy beside many of their compounds, so this crystal's energy above the hull may be too high."], "caution": "The crystal's structure or ground state is in some doubt; see the notes after the results.", "values": {"heat_of_solution_from_its_element_eV": null, "heat_of_solution_at_saturation_eV": null, "change_of_volume_Å3_per_solute_atom": null}, "structure": {"cell": {"a": 9.83}, "sites": [["Co", "32f", 0.3739, 0.3739, 0.3739], ["Rh", "4a", 0, 0, 0], ["S", "8c", 0.25, 0.25, 0.25], ["S", "24e", 0.2438, 0, 0]], "relaxed_in": "r²SCAN", "starting_structure": "a calculated one from the Materials Project"}, "ground_state": {"method": "r²SCAN", "program": "dft", "energy_above_hull_meV_per_atom": 12, "magnetic_order": "antiferromagnetic", "kind_of_order_is_decided_in_this_method": false}, "notes_on_the_results": {"notes": ["With the Al on Co, a check fails. It changes the moments of atoms over 5.3 Å away by up to 0.4 μB, so the supercell has left the crystal's magnetic state. With the Al on S2, a check fails. It changes the moments of atoms over 5.3 Å away by up to 1.1 μB, so the supercell has left the crystal's magnetic state. So the numbers below are only as calculated, and none counts as a value.", "Its heat of solution on Co is 0.16 eV, counted from fcc Al (space group Fm-3m). That is for the growth of the host that favours the solute most, with a chemical potential, counted from the element at 0 K, of 0.00 eV for Co, in equilibrium with elemental Co. The heat would be 0.98 eV on Rh, 1.05 eV on S2, 1.21 eV on S2 and 1.97 eV on S1, in the growth that favours each. At saturation the heat on Co is 2.35 eV, with chemical potentials, counted from the elements at 0 K, of −2.19 eV for Al and 0.00 eV for Co, in equilibrium with elemental Co, solid CoS from our own calculations, solid Rh₁₇S₁₅ from the Materials Project and solid RhAl from the Materials Project. That heat depends on how stable solid CoS really is, for which only a predicted structure was used. The higher the heat at saturation, the less dissolves.", "With the Al on Co, relaxing moves the nearest atoms: 4 S by 0.12 Å outwards on average; 3 Co by 0.02 Å outwards. The Al ends 0.08 Å off the site, and as nearest neighbours has 4 S at 2.20 to 2.31 Å and 3 Co at 2.54 Å. By the cell's stress and the host's bulk modulus, each atom of Al would swell the crystal by 12.9 Å³, or 92% of a mean atom's volume. For the fixed cell's strain, 0.04 eV has been taken off its energy there. For a large misfit, larger cells changed the heats by up to 0.2 eV in our three tests, and may change them by more. The Al has next to no moment.", "On Rh the Al would change the volume by +10.1 Å³, and has 6 S at 2.42 Å. On S2 it would change the volume by +9.3 Å³, and has 4 Co at 2.35 Å and 1 Rh at 2.37 Å.", "With the Al on S1, a check fails. It changes the moments of atoms over 5.4 Å away by up to 0.4 μB, so the supercell has left the crystal's magnetic state. That bears only on a much dearer site's figure.", "No site between the atoms was calculated. Each cell was relaxed again after the Al had been pushed 0.3 Å off its place, so that no symmetry could hold it. That gained no more than 0.02 eV. A lower form may still have been missed. Zero-point motion and the entropy of vibrations are left out.", "The remaining notes are on the crystal's structure and ground state.", "The magnetic order is undecided, since the lowest states are too close to rank with confidence. DFT often gives a metal weak moments that the real one lacks, so this one's may not be real."]}, "run_times": {"this_property": ["Choice of a supercell: 2 s on 16 vCPUs (AMD EPYC).", "r²SCAN single point, 9 runs (spin-polarised): from 25 s (17 atoms, 600 k-points) to 14 min (68 atoms, 150 k-points) on 16 vCPUs (AMD EPYC), summing to 38 min.", "r²SCAN relaxation in a fixed cell, 15 runs (68 atoms, 3×3×3 k-mesh, spin-polarised): from 55 s (4 steps) to 13 min (5 steps) on 16 vCPUs, summing to 67 min.", "Together these used 28 vCPU-hours.", "Its runs, timed or not, include those on the perfect crystal, but not any shared ones behind its elements' energies and its competing phases."]}}